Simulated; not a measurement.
{"formula": "V3PN", "space_group": "Cmcm", "property": "relaxed structure and formation energy", "method": {"name": "r²SCAN", "program": "dft", "known_error": "On compounds other than oxides and halides in our tests, it missed measured formation enthalpies by 0.06 eV per atom and volumes by 1.6% on average. Its competing phases and elements may have used any of our builds. Put on one zero, their energies agreed within 0.13 meV per atom in nine of ten, but about one magnetic run in fifty ended in another state."}, "notes": ["A learned potential took the relaxation's first steps, and DFT finished it. No distortion of lower symmetry was looked for, except any that an order of spins or orbitals brings, so the crystal may be unstable against one.", "The hull is built from a list of measured and predicted phases of these elements, in the same method. Most of those were relaxed by a learned potential and then loosely by DFT, which in a few left the potential's cell as it was.", "In our tests the cohesive energies of 22 transition metals missed by 0.4 eV per atom on average, and a compound carries its elements' errors in proportion.", "The states at the Fermi level are averaged over about 0.1 eV.", "A label such as V1 counts that element's sites, in the structure's order.", "The formation energy is relative to bcc V, black P (measured enthalpies usually start from red P or else from white P, which lies higher) and N₂ molecules.", "Our list of phases has no other structure of this formula, so none was compared."], "values": {"formation_energy_eV_per_atom": -1.055, "energy_above_hull_meV_per_atom": 17, "cohesive_energy_eV_per_atom": 5.49, "band_gap_eV": 0.0, "states_at_fermi_level_per_eV_per_atom": 0.63, "unenhanced_sommerfeld_coefficient_mJ_per_K2_per_mol_of_atoms": 1.49, "density_g_per_cm3": 5.99, "volume_Å3_per_atom": 10.98, "magnetic_order": "none", "dimensions_of_bonding": 3, "is_polar": false, "nearest_neighbours_Å": {"V–N": 1.94, "V–P": 2.34}, "neighbours": {"V1": "2 N at 1.94 Å (142° apart), 2 P at 2.34 Å and 12 V at 2.78 to 3.24 Å [1 more P at 3.07 Å]", "V2": "2 N at 2.06 Å (98° apart), 3 P (2 at 2.41 and 1 at 2.46 Å) and 11 V at 2.70 to 3.24 Å", "P": "8 V (2 at 2.34, 4 at 2.41 and 2 at 2.46 Å)", "N": "6 V (2 at 1.94 and 4 at 2.06 Å)"}, "lowest_mixture_of_other_formulas": [{"formula": "V12P7", "space_group": "P-6", "share_of_atoms": 0.543, "formation_energy_eV_per_atom": -0.916, "structure_is_from": "the Materials Project"}, {"formula": "VN", "space_group": "P-6m2", "share_of_atoms": 0.286, "formation_energy_eV_per_atom": -1.355, "structure_is_from": "the Materials Project"}, {"formula": "V2N", "space_group": "P-31m", "share_of_atoms": 0.171, "formation_energy_eV_per_atom": -1.094, "structure_is_from": "the Materials Project"}], "energy_above_that_mixture_meV_per_atom": 17}, "measured": ["Measured: band gap 0 eV (filled Re3B type, a metal, no gap)."], "structure": {"cell": {"a": 3.1, "b": 9.652, "c": 7.338}, "sites": [["V", "4c", 0, 0.0661, 0.25], ["V", "8f", 0, 0.3654, 0.0508], ["P", "4c", 0, 0.748, 0.25], ["N", "4a", 0, 0, 0]], "relaxed_in": "r²SCAN", "before_relaxation": {"source": "a calculated one from the Materials Project", "space_group": "Cmcm", "cell": {"a": 3.104, "b": 9.662, "c": 7.352}, "sites": [["V", "4c", 0, 0.0667, 0.25], ["V", "8f", 0, 0.3649, 0.0514], ["P", "4c", 0, 0.7478, 0.25], ["N", "4a", 0, 0, 0]]}}, "notes_on_the_results": {"notes": ["Through its 2 P and 2 N, V1 shares edges with 6 V, and corners with 12 V (V–N/P–V 83 to 180°). Through its 3 P and 2 N, V2 shares edges with 9 V, and corners with 13 V (V–N/P–V 92 to 180°).", "The relaxed crystal is itself among the listed phases, one from the Materials Project, and the Materials Project or the COD lists a sample in its space group.", "No lower state came from starting with parallel or opposed spins. The first, coarse run had moments, which died in the relaxation."]}, "run_times": {"relaxation_and_ground_state": ["r²SCAN single point, 10 runs (10 atoms): from 6 s (288 k-points, light settings) to 17 s (288 k-points, spin-polarised, light settings) on 4 vCPUs (AMD EPYC), summing to 2.0 min.", "r²SCAN single point, 7 runs (spin-polarised, light settings): from 9 s to 15 s (both of those: 20 atoms, 144 k-points) on 16 vCPUs (AMD EPYC), summing to 82 s.", "r²SCAN relaxation, 2 runs (10 atoms, 384 k-points, spin-polarised, 7 steps): 16 to 18 s each on 16 vCPUs (AMD EPYC).", "r²SCAN single point with band energies (10 atoms, 432 k-points, bands at 318 k-points): 8 s on 16 vCPUs (AMD EPYC).", "Together these used 41 vCPU-minutes."]}}